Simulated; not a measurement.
{"formula": "La", "space_group": "P6_3/mmc", "property": "the elastic constants, and the bulk, shear and Young's moduli, in a hybrid", "method": {"name": "small strains in a hybrid, starting from the crystal as relaxed in r²SCAN0", "program": "dft", "run_in": "r²SCAN0", "as_run": ["The DFT code strained the relaxed crystal in r²SCAN0. Its stresses are corrected for a coarse k-mesh by runs of r²SCAN. r²SCAN has next to no gap there, so that correction is rough. With unscreened exchange a metal's shear constants may be further off."], "in_general": "The crystal is strained slightly along each independent direction, in the hybrid that relaxed it and its own magnetic order. Each cell's atoms are relaxed on a coarse k-mesh, and r²SCAN's change of stress on a fine one corrects for that, except in a magnetic or correlated insulator, or where a strain nearly closes r²SCAN's gap. The moduli are Hill's means at 0 K. The DFT code relaxes the crystal and each strained cell's atoms, and gives the stresses. Our own scripts combine them and fit the constants."}, "caution": "Some of these results are doubtful; see the notes after them.", "values": {"bulk_modulus_in_GPa": 24, "shear_modulus_in_GPa": 12, "Young's_modulus_in_GPa": 31}, "structure": {"cell": {"a": 3.846, "c": 12.338}, "sites": [["La", "2a", 0, 0, 0], ["La", "2c", "1/3", "2/3", 0.25]], "relaxed_in": "r²SCAN0", "starting_structure": "a measured one from the Crystallography Open Database"}, "notes_on_the_results": {"notes": ["The DFT code strained the relaxed crystal in r²SCAN0. Its stresses are corrected for a coarse k-mesh by runs of r²SCAN. r²SCAN has next to no gap there, so that correction is rough. With unscreened exchange a metal's shear constants may be further off.", "Elastic constants in GPa (atoms relaxed under strains of about 2%, x along a and y in the plane of a and b): C₁₁ = 43.6, C₁₂ = 19.7, C₁₃ = 12.2, C₃₃ = 45.2, C₄₄ = 10.1.", "A polycrystal, by Hill's mean: bulk modulus 24.5 GPa, shear modulus 12.1 GPa, Young's modulus 31.1 GPa, Poisson's ratio 0.29.", "With 243 k-points on the coarse mesh in place of 192, the bulk and shear moduli are 25.5 and 12.6 GPa, and single strains' stiffnesses move by up to 8%.", "Held at the hybrid's lattice and not its own, and with its atoms relaxed, r²SCAN gives a bulk modulus of 20.5 GPa and a shear modulus of 11.5 GPa."], "on_the_method": {"caveats": ["With 243 k-points on the coarse mesh in place of 192, the bulk and shear moduli are 25.5 and 12.6 GPa, and single strains' stiffnesses move by up to 8%."]}}, "run_times": {"this_calculation": ["r²SCAN relaxation in a fixed cell for the elastic constants, 5 runs (4 atoms, 2,166 k-points): from 9 s (1 step) to 99 s (4 steps) on 16 vCPUs (Intel Xeon), summing to 3.5 min.", "r²SCAN0 relaxation in a fixed cell for the elastic constants, 4 runs (4 atoms, 192 k-points): from 42 s (1 step) to 4.0 min (3 steps) on 16 vCPUs, summing to 8.1 min.", "r²SCAN single point for the elastic constants, 10 runs (4 atoms): from 2 s to 10 s (both of those: 192 k-points) on 4 vCPUs, summing to 54 s.", "r²SCAN single point for the elastic constants, 2 runs (4 atoms, 2,166 k-points): 10 to 12 s each on 16 vCPUs.", "r²SCAN0 single point for the elastic constants, 4 runs (4 atoms, 243 k-points): 49 s to 2.9 min each on 16 vCPUs, summing to 7.4 min.", "Together these used 5.2 vCPU-hours."]}}